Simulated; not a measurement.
{"formula": "AgSn2TeS3", "space_group": "R-3m", "property": "dielectric response", "method": {"name": "r²SCAN perturbation theory for the field, and r²SCAN+rVV10 finite displacements for the vibrations, at 0 K", "program": "dft", "known_error": "In our tests against measurements, in r²SCAN, electronic permittivities over 5, in transition metals' compounds, were typically 16% too high (12 crystals)."}, "notes": ["The indices and the reflectance, at normal incidence, hold well below the gap and above the vibrations, and the polarisability is by Clausius and Mossotti's relation. A single permittivity is a mean over directions, and the single index and the reflectance follow from the mean electronic permittivity. The principal indices are listed lowest first, and the birefringence is their spread.", "Tensors have x along a and y in the plane of a and b, and a Born tensor is that of the atom at its site's listed position, with a row for each direction of the field. An element's sites are numbered in the structure's order.", "The listed frequencies are harmonic, at Γ and transverse, with each degenerate set given once, and a negative one is imaginary. Stability away from Γ wasn't calculated.", "The values leave out spin–orbit coupling.", "The remaining notes are on the crystal's structure and ground state.", "r²SCAN+rVV10 puts Cu's and Ag's filled d levels too high, so such a compound's gap is typically 0.6 to 1.1 eV too narrow, and can close."], "caution": "Some of these results are doubtful; see the notes after them.", "structure": {"cell": {"a": 7.841, "c": 20.267}, "sites": [["Ag", "6c", 0, 0, 0.4261], ["Sn", "3a", 0, 0, 0], ["Sn", "9d", 0.5, 0, 0.5], ["Te", "6c", 0, 0, 0.2597], ["S", "18h", 0.153, 0.847, 0.0982]], "relaxed_in": "r²SCAN+rVV10", "starting_structure": "a calculated one from the Alexandria database"}, "values": {"static_permittivity": null, "electronic_permittivity": 9.53, "ionic_permittivity": null, "refractive_index": 3.09, "principal_refractive_indices": [2.904, 3.174, 3.174], "birefringence": 0.27, "reflectance_below_the_gap": 0.261, "electronic_polarisability_Å3_per_formula_unit": 31.8, "static_permittivity_tensor": null, "electronic_permittivity_tensor": [[10.1, 0, 0], [0, 10.1, 0], [0, 0, 8.43]], "born_charges_e": [{"site": "Ag", "mean": 0.84, "tensor": [[0.83, 0, 0], [0, 0.83, 0], [0, 0, 0.85]]}, {"site": "Sn1", "mean": 4.07, "tensor": [[2.53, 0, 0], [0, 2.53, 0], [0, 0, 7.15]]}, {"site": "Sn2", "mean": 4.01, "tensor": [[3.43, 0, 0], [0, 5.72, -0.11], [0, -0.46, 2.87]]}, {"site": "Te", "mean": -1.83, "tensor": [[-2.07, 0, 0], [0, -2.07, 0], [0, 0, -1.35]]}, {"site": "S", "mean": -2.35, "tensor": [[-2.17, -0.22, -0.16], [-0.22, -2.42, 0.09], [-0.66, 0.38, -2.46]]}], "infrared_active_frequencies_cm-1": [-5, 47, 65, 77, 78, 120, 140, 154, 193, 206, 208, 237, 304, 311], "permittivity_that_each_adds": null, "other_optical_frequencies_cm-1": [66, 69, 82, 87, 116, 197, 213, 239, 239, 244, 284, 318], "highest_polar_longitudinal_frequency_cm-1": 315}, "ground_state": {"method": "r²SCAN+rVV10", "program": "dft", "energy_above_hull_meV_per_atom": 60, "magnetic_order": "none"}, "notes_on_the_results": {"notes": ["The least direct gap is only 0.60 eV in r²SCAN+rVV10, whose gaps are usually too narrow, so the electronic permittivity and the figures that grow with it may be too large. In our tests r²SCAN's ε∞ was 7% above measurement in GaAs, but 29% in Cu₂O, whose band edge has d states.", "The static permittivity is too unsure to count as a result. A polar vibration, at 5i cm⁻¹, is too near zero to tell whether the crystal would distort, since for such a vibration a real frequency under 20 cm⁻¹ can't be told from an imaginary one. From the electrons and the real vibrations alone, the static permittivity would be 17.2 in the plane of a and b and 26.0 along c, with a mean of 20.1.", "The lowest optical vibration's kinetic energy is 75% Ag and 20% Sn, and the highest one's 100% S.", "By site, the lowest vibration's kinetic energy is 75% Ag and 12% Sn1.", "With so narrow a gap the electronic permittivity can be far off.", "The structure's symmetry forbids piezoelectricity."]}, "run_times": {"this_property": ["r²SCAN+rVV10 finite-difference Γ-point phonons with their ground state, 2 runs (14 atoms): 4.2 min (5×5×5 k-mesh) and 6.3 min (432 k-points) on 16 vCPUs (Intel Xeon).", "r²SCAN DFPT permittivity and Born charges with their ground state (14 atoms, 5×5×5 k-mesh, further k-points of its own for the field's response): 77 s on 16 vCPUs (Intel Xeon).", "Together these used 3.2 vCPU-hours."]}}